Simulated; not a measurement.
{"formula": "Ca3NiSi2", "space_group": "Pnma", "property": "electric field gradients and quadrupole couplings", "method": {"name": "r²SCAN", "program": "our DFT code", "known_error": "In our tests on 74 crystals, 83 quadrupole couplings of various elements lay typically 10% from the measured ones, and within 25% four times in five, though small ones can be far off."}, "notes": ["The gradients are for atoms at rest. Vzz is the tensor's principal value of largest size. A coupling is the size of eQVzz/h, for the isotope's tabulated quadrupole moment Q (Stone, IAEA, INDC(NDS)-0833, 2021). A site's number counts its element's sites in the structure's order.", "The gradient at Ni is less sure than the known error says. In our repeats of gradients over 0.3 × 10²¹ V/m² that passed our other checks, our DFT code's and VASP's sizes differed by over a quarter at 17 of 48 sites of Ni and 12 of 44 of Ir, against 4% of all others."], "caution": "Some of these results are doubtful; see the notes after them.", "structure": {"cell": {"a": 11.464, "b": 4.167, "c": 11.928}, "sites": [["Ca", "4c", 0.0677, 0.25, 0.1176], ["Ca", "4c", 0.1962, 0.25, 0.7982], ["Ca", "4c", 0.3873, 0.25, 0.0529], ["Ni", "4c", 0.127, 0.25, 0.3581], ["Si", "4c", 0.2881, 0.25, 0.4755], ["Si", "4c", 0.4508, 0.25, 0.8119]], "relaxed_in": "r²SCAN", "starting_structure": "a calculated one from the Alexandria database"}, "values": {"sites": {"Ca1": {"Vzz_1e21_V_per_m2": -1.74, "asymmetry": 0.9, "Vzz_axis": "at 31° to its shortest bond (to Ni)", "isotope": "43Ca", "quadrupole_coupling_size_MHz": 1.72, "highest_NQR_line_MHz": 0.336}, "Ca2": {"Vzz_1e21_V_per_m2": -2.49, "asymmetry": 0.84, "Vzz_axis": "towards a neighbouring Si", "isotope": "43Ca", "quadrupole_coupling_size_MHz": 2.46, "highest_NQR_line_MHz": 0.487}, "Ca3": {"Vzz_1e21_V_per_m2": 3.35, "asymmetry": 0.54, "Vzz_axis": "at 72° to its shortest bond (to Ni)", "isotope": "43Ca", "quadrupole_coupling_size_MHz": 3.3, "highest_NQR_line_MHz": 0.686}, "Ni": {"Vzz_1e21_V_per_m2": -2.75, "asymmetry": 0.89, "isotope": "61Ni", "quadrupole_coupling_size_MHz": 10.8, "highest_NQR_line_MHz": 6.07}, "Si1": {"Vzz_1e21_V_per_m2": -0.85, "asymmetry": 0.71}, "Si2": {"Vzz_1e21_V_per_m2": -2.04, "asymmetry": 0.44}}}, "ground_state": {"method": "r²SCAN", "program": "our DFT code", "energy_above_hull_meV_per_atom": 92, "magnetic_order": "none"}, "notes_on_the_results": {"notes": ["At Ni, Si1 and Si2, a coarser mesh of k-points may change the gradient by up to a quarter, or by 0.04 × 10²¹ V/m² where it is small.", "Where the asymmetry is near 1, Vzz's sign and axis say little."]}, "run_times": {"this_property": ["Our DFT code, r²SCAN single point with electric field gradients, 2 runs (24 atoms): 29 s (162 k-points) and 51 s (352 k-points) on 16 vCPUs (Intel Xeon)."]}}